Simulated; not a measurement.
{"formula": "LaCe2AcN4", "space_group": "P2/m", "property": "relaxed structure and formation energy", "method": {"name": "r²SCAN", "program": "dft", "known_error": "On compounds other than oxides and halides in our tests, it missed measured formation enthalpies by 0.06 eV per atom and volumes by 1.6% on average."}, "notes": ["A learned potential took the relaxation's first steps, and DFT finished it. No distortion of lower symmetry was looked for, except any that an order of spins or orbitals brings, so the crystal may be unstable against one.", "The values with spin–orbit coupling rest on a further run, with no atom moved and the spins started along c. All the others leave it out.", "The hull is built from a list of measured and predicted phases of these elements, in the same method. Most of those were relaxed by a learned potential and then loosely by DFT, which in a few left the potential's cell as it was.", "The states at the Fermi level are averaged over about 0.1 eV.", "A label such as Ce1 counts that element's sites, in the structure's order.", "The formation energy is relative to double hcp La, fcc Ce, fcc Ac and N₂ molecules.", "Our list of phases has no other structure of this formula, so none was compared.", "r²SCAN leaves the 4f electron of trivalent Ce at the Fermi level, which can make an insulator a metal. A partly filled 4f shell has several states in r²SCAN, and a calculation can end in one that is up to 0.1 eV per atom above the lowest.", "Actinium has no stable isotope, so this crystal is radioactive.", "r²SCAN can give a metal moments that are too large, or that the real one lacks, and can choose the wrong order.", "The moment on Ce is the spin alone, without the orbital moment, which opposes the spin and is usually larger."], "caution": "Some of these results are doubtful; see the notes after them.", "values": {"formation_energy_eV_per_atom": -1.539, "energy_above_hull_meV_per_atom": 18, "cohesive_energy_eV_per_atom": 5.86, "band_gap_eV": 0.0, "states_at_fermi_level_per_eV_per_atom": 0.59, "unenhanced_sommerfeld_coefficient_mJ_per_K2_per_mol_of_atoms": 1.38, "density_g_per_cm3": 8.15, "volume_Å3_per_atom": 17.88, "magnetic_order": "antiferromagnetic", "kind_of_order_is_decided_in_this_method": false, "net_moment_μB_per_formula_unit": 0.0, "formation_energy_with_spin_orbit_eV_per_atom": -1.543, "band_gap_with_spin_orbit_eV": 0.0, "states_at_fermi_level_with_spin_orbit_per_eV_per_atom": 0.59, "dimensions_of_bonding": 3, "is_polar": false, "nearest_neighbours_Å": {"Ce–N": 2.51, "La–N": 2.68, "Ac–N": 2.72}, "neighbours": {"La": "6 N at 2.68 Å, 2 La at 3.69 Å, 4 Ac at 3.69 Å and 6 Ce at 3.71 Å [LaN₆ octahedron, angles 85 to 95°]", "Ce1": "6 N at 2.51 Å, 6 Ce at 3.69 Å, 4 La at 3.71 Å and 2 Ac at 3.71 Å [CeN₆ octahedron, angles 85 to 95°]", "Ce2": "6 N at 2.56 Å, 6 Ce at 3.69 Å, 4 Ac at 3.71 Å and 2 La at 3.71 Å [CeN₆ octahedron, angles 86 to 94°]", "Ac": "6 N (2 at 2.72 and 4 at 2.73 Å), 2 Ac at 3.69 Å, 4 La at 3.69 Å and 6 Ce at 3.71 Å [AcN₆ octahedron, angles 85 to 95°]", "N1": "3 Ce (2 at 2.51 and 1 at 2.56 Å), 1 La at 2.68 Å and 2 Ac at 2.73 Å", "N2": "3 Ce (1 at 2.51 and 2 at 2.56 Å), 2 La at 2.68 Å and 1 Ac at 2.72 Å"}, "lowest_mixture_of_other_formulas": [{"formula": "LaCeN2", "space_group": "R-3m", "share_of_atoms": 0.5, "formation_energy_eV_per_atom": -1.619, "structure_is_from": "the Materials Project"}, {"formula": "AcN", "space_group": "P6_3mc", "share_of_atoms": 0.25, "formation_energy_eV_per_atom": -1.291, "structure_is_from": "the Materials Project"}, {"formula": "CeN", "space_group": "Fm-3m", "share_of_atoms": 0.25, "formation_energy_eV_per_atom": -1.7, "structure_is_from": "the Materials Project"}], "energy_above_that_mixture_meV_per_atom": 18}, "structure": {"cell": {"a": 6.391, "b": 3.687, "c": 6.434, "beta": 109.33}, "sites": [["La", "1a", 0, 0, 0], ["Ce", "1f", 0, 0.5, 0.5], ["Ce", "1g", 0.5, 0, 0.5], ["Ac", "1e", 0.5, 0.5, 0], ["N", "2m", 0.2353, 0, 0.7238], ["N", "2n", 0.251, 0.5, 0.2707]], "relaxed_in": "r²SCAN", "before_relaxation": {"source": "a calculated one from the Alexandria database", "space_group": "P2/m", "cell": {"a": 6.354, "b": 3.673, "c": 6.425, "beta": 109.25}, "sites": [["La", "1a", 0, 0, 0], ["Ce", "1f", 0, 0.5, 0.5], ["Ce", "1g", 0.5, 0, 0.5], ["Ac", "1e", 0.5, 0.5, 0], ["N", "2m", 0.2349, 0, 0.7163], ["N", "2n", 0.2548, 0.5, 0.2783]]}}, "notes_on_the_results": {"notes": ["Through its 6 N, La shares edges with 2 La, 6 Ce and 4 Ac, and corners with 6 Ce. Through its 6 N, Ce1 shares edges with 4 La, 6 Ce and 2 Ac, and corners with 6 Ac. Through its 6 N, Ce2 shares edges with 2 La, 6 Ce and 4 Ac, and corners with 6 La. Through its 6 N, Ac shares edges with 4 La, 6 Ce and 2 Ac, and corners with 6 Ce.", "The magnetic order is undecided, since the lowest states are too close to rank with confidence."]}, "run_times": {"relaxation_and_ground_state": ["The learned potential PET-MAD, first guess at the structure, which DFT may not use (8 atoms): 11 s on 4 vCPUs (Intel Xeon).", "r²SCAN single point, 11 runs (8 atoms): from 51 s (240 k-points, light settings) to 3.9 min (240 k-points, spin-polarised, light settings) on 4 vCPUs (Intel Xeon), summing to 22 min.", "r²SCAN single point, 14 runs (spin-polarised): from 26 s (16 atoms, 120 k-points, light settings) to 5.2 min (32 atoms, 64 k-points, light settings) on 16 vCPUs, summing to 19 min.", "r²SCAN relaxation (8 atoms, 250 k-points, spin-polarised, 7 steps): 83 s on 16 vCPUs (AMD EPYC).", "r²SCAN single point with band energies (16 atoms, 320 k-points, bands at 222 k-points, spin-polarised): 76 s on 16 vCPUs (AMD EPYC).", "r²SCAN single point with density of states (16 atoms, 70 k-points, 560-point k-mesh for the density of states, spin-polarised): 48 s on 16 vCPUs (Intel Xeon).", "r²SCAN+SOC single point with density of states (16 atoms, 70 k-points, 560-point k-mesh for the density of states): 17 min on 16 vCPUs (Intel Xeon).", "Together these used 12 vCPU-hours."]}}